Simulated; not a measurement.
{"formula": "Ni2RhIr3", "space_group": "C2/c", "property": "electric field gradients and quadrupole couplings", "method": {"name": "r²SCAN", "program": "our DFT code", "known_error": "These runs use our DFT code's usual PAW data, as the ground state did."}, "notes": ["The gradients are for atoms at rest. Vzz is the tensor's principal value of largest size. A coupling is the size of eQVzz/h, for the isotope's tabulated quadrupole moment Q (Stone, IAEA, INDC(NDS)-0833, 2021). A site's number counts its element's sites in the structure's order.", "Spin–orbit coupling is left out, which can move the gradients at and beside Ir. In our tests it moved some heavy elements' by next to nothing, and Bi's in Bi₂Se₃ by over half.", "The gradients are those of the magnetic state, whose order, uneven filling of the orbitals or slight distortion can give a site a gradient or an asymmetry that the structure's symmetry forbids. Where it makes a site's atoms differ, the largest is given. An NQR line leaves out the hyperfine field of that order, which would split it."], "caution": "Some of these results are doubtful; see the notes after them.", "structure": {"cell": {"a": 12.927, "b": 5.25, "c": 4.599, "beta": 90.38}, "sites": [["Ni", "8f", 0.1685, 0.1233, 0.0844], ["Rh", "4e", 0, 0.8754, 0.25], ["Ir", "4e", 0, 0.3709, 0.25], ["Ir", "8f", 0.1692, 0.3768, 0.5826]], "relaxed_in": "r²SCAN", "starting_structure": "a calculated one from the Alexandria database"}, "values": {"sites": {"Ni": {"Vzz_1e21_V_per_m2": 1.27, "asymmetry": 0.62, "isotope": "61Ni", "quadrupole_coupling_size_MHz": 4.96, "highest_NQR_line_MHz": 2.63}, "Rh": {"Vzz_1e21_V_per_m2": -2.34, "asymmetry": 0.51}, "Ir1": {"Vzz_1e21_V_per_m2": 4.62, "asymmetry": 0.01, "Vzz_axis": "at 90° to its shortest bond (to Rh)", "isotope": "191Ir", "quadrupole_coupling_size_MHz": 91.2, "highest_NQR_line_MHz": 45.6}, "Ir2": {"Vzz_1e21_V_per_m2": -5.81, "asymmetry": 0.22, "Vzz_axis": "towards a neighbouring Ir", "isotope": "191Ir", "quadrupole_coupling_size_MHz": 115, "highest_NQR_line_MHz": 57.8}}}, "ground_state": {"method": "r²SCAN", "program": "our DFT code", "energy_above_hull_meV_per_atom": 37, "magnetic_order": "ferromagnetic", "kind_of_order_is_decided_in_this_method": false}, "notes_on_the_results": {"notes": ["By Löwdin's projections in our DFT code, Ir1's d orbitals hold 7.88 electrons, and dxy + dx²−y² − (dxz + dyz)/2 − dz² is +0.05, with z along the axis of Vzz; Ir2's d orbitals hold 7.89 electrons, and dxy + dx²−y² − (dxz + dyz)/2 − dz² is +0.06, with z along the axis of Vzz. These counts move charge from anions to cations, so they compare only between sites with like neighbours, and to about 0.03 electron. A positive imbalance makes Vzz more positive, but uneven p orbitals, which aren't counted, often outweigh it.", "The gradient at Ir1 and Ir2 is less sure than the known error says.", "The gradient at Ni is less sure than the known error says. In our repeats of gradients over 0.3 × 10²¹ V/m² that passed our other checks, our DFT code's and VASP's sizes differed by over a quarter at 17 of 48 sites of Ni, against 4% of the sites of most other elements.", "At Ni and Rh, a coarser mesh of k-points may change the gradient by up to a quarter, or by 0.04 × 10²¹ V/m² where it is small.", "The remaining notes are on the crystal's structure and ground state.", "The magnetic order is undecided, since the lowest states are too close to rank with confidence. DFT often gives a metal weak moments that the real one lacks, so this one's may not be real."]}, "run_times": {"this_property": ["Our DFT code, r²SCAN single point with electric field gradients (12 atoms, 1,152 k-points, spin-polarised): 5.8 min on 16 vCPUs (Intel Xeon).", "Our DFT code, r²SCAN single point with electric field gradients on a coarser k-mesh as a check (12 atoms, 576 k-points, spin-polarised): 77 s on 16 vCPUs (Intel Xeon).", "Our DFT code, r²SCAN single point (12 atoms, 576 k-points, spin-polarised): 3.2 min on 16 vCPUs (Intel Xeon).", "Together these used 2.7 vCPU-hours."]}}